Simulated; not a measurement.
{"formula": "Sr2Ni4Sn3Ge", "space_group": "P-4m2", "property": "Mössbauer parameters", "of": {"nucleus": "119Sn"}, "method": {"name": "r²SCAN", "program": "dft", "known_error": "In our tests its isomer shifts missed 27 measured ones by 0.12 mm/s on average, and its splittings were typically a quarter off, and too large for tin(II)."}, "notes": ["The parameters are for atoms at rest. Velocities are for the γ ray of 23.87 keV. The splitting has the sign of eQVzz, for the excited level's tabulated quadrupole moment Q of −132 mb (Stone, IAEA, INDC(NDS)-0833, 2021). A site's number counts its element's sites in the structure's order.", "The isomer shift is against CaSnO₃ or SnO₂, from the density at the nucleus by a straight line that is fitted to the measured shifts of 27 sites. How well it ranks similar crystals hasn't been tested.", "Spin–orbit coupling is left out, which can move the gradients at and beside Sn. In our tests it moved some heavy elements' by next to nothing, and Bi's in Bi₂Se₃ by over half."], "structure": {"cell": {"a": 4.417, "c": 10.225}, "sites": [["Sr", "2g", 0, 0.5, 0.251], ["Ni", "1a", 0, 0, 0], ["Ni", "1b", 0.5, 0.5, 0], ["Ni", "2g", 0, 0.5, 0.6189], ["Sn", "1c", 0.5, 0.5, 0.5], ["Sn", "2g", 0, 0.5, 0.8765], ["Ge", "1d", 0, 0, 0.5]], "relaxed_in": "r²SCAN", "starting_structure": "a calculated one from the Alexandria database"}, "values": {"sites": {"Sn1": {"isomer_shift_mm_per_s": 1.83, "quadrupole_splitting_mm_per_s": 1.17, "Vzz_1e21_V_per_m2": -14.1, "asymmetry": 0, "Vzz_axis": "along c"}, "Sn2": {"isomer_shift_mm_per_s": 1.81, "quadrupole_splitting_mm_per_s": -0.18, "Vzz_1e21_V_per_m2": 2.17, "asymmetry": 0.15, "Vzz_axis": "along c (towards a neighbouring Ni)"}}, "mean_isomer_shift_mm_per_s": 1.81}, "ground_state": {"method": "r²SCAN", "program": "dft", "energy_above_hull_meV_per_atom": 73, "magnetic_order": "none"}, "notes_on_the_results": {"notes": ["By Löwdin's projections, Sn1's valence shell holds 1.36 s and 2.82 p electrons, of which the p orbital along the axis of Vzz holds 1.09 electrons, and the two across it 0.86 each on average; Sn2's valence shell holds 1.39 s and 3.05 p electrons, of which the p orbital along the axis of Vzz holds 1.00 electrons, and the two across it 1.02 each on average. These counts move charge from anions to cations, so they compare only between sites with like neighbours, and to about 0.03 electron. In our tests such counts followed large changes of a gradient, but not always those of about 10%. In a few test crystals an s electron was worth about +3.6 mm/s of shift, and a p electron −0.4."]}, "run_times": {"this_property": ["r²SCAN single point with electric field gradients, 2 runs (10 atoms): 22 s (968 k-points) and 33 s (1,960 k-points) on 16 vCPUs (AMD EPYC).", "r²SCAN single point (10 atoms, 432 k-points): 53 s on 4 vCPUs (AMD EPYC).", "Together these used 18 vCPU-minutes."]}}